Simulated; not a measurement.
{"step": "MoO(C6H6)* → Mo(C6H6)* + O*", "abbreviations": {"C6H6": "benzene, C6H6"}, "face": "Mo(321)", "about": "Part of a network of reactions for the thermal atomic layer deposition of Mo on itself. The slab was cut from the crystal at rev-vdW-DF2's lattice (a = 3.149 Å), and is 8.2 Å thick, with its lowest 45% of atoms held. It has narrow (110) terraces, between close-packed steps. In rev-vdW-DF2's tests of this slab with Cl, CO and an adatom, a finer k-mesh than the energies' moved an energy of adsorption by up to 0.02 eV (0.9%), a wider cell (where the site was the same) by 0.010 eV (0.5%), and more held layers by 0.007 eV (0.4%), where the percentages are of those energies' mean size.", "method": "Plane-wave PAW DFT in our DFT code. rev-vdW-DF2 made the structures and vibrations, from starts that learned potentials proposed, and r²SCAN+rVV10, optB88-vdW and RPBE are single points on those structures. optB88-vdW is close kin to rev-vdW-DF2, so their agreement shows little, and RPBE has no dispersion, so it binds large fragments too weakly. A star marks what is adsorbed. Each fragment is alone in its cell on a clean face, where a film that grows is crowded and rough. Energies are electronic, with no zero-point energy unless they say so. The slab is Mo66, with its lowest 30 atoms held, in a cell of 1.11 nm² by 25 Å, with a dipole correction. Its k-mesh is 2×2 shifted for structures and 3×3 for energies, which are extrapolated from a Gaussian smearing of 0.2 eV. Each energy had a search for lower electronic states. rev-vdW-DF2's also tested for a magnet, and the other methods have spin only where it found one. Wavenumbers are with the slab held still, so by the reduced mass the stretch of a bond to one of its atoms is too low, by up to about half where that atom is much the lighter. Reactants and products are each at their lowest found, and apart, from runs that aren't among those timed here. Atoms count as bonded within 1.22 times the sum of their covalent radii plus 0.1 Å, and hollows of different stacking aren't told apart.", "search": "The learned potential PET-MAD began 18 scans and 40 guesses with the bonds half made, and refined the lowest, which it also tried at 24 other places. Another learned potential climbed from 32 copies of the lowest tops. DFT tried 3 of the lowest paths, and a lower one may exist. Moves between sites and conformers are taken to be faster than the step. One calculator jumped between all these structures, which is the likely cause of any warning on its trajectory's energy.", "known_errors": ["Against 15 barriers of small molecules on Ru, Rh, Ir and NiAl, derived from measurements (three are those of functionals that match molecular beams, one of them RPBE), the mean absolute error was 0.41 eV (46% of the mean size) in rev-vdW-DF2, 0.50 (55%) in r²SCAN+rVV10, 0.35 (39%) in optB88-vdW and 0.16 (18%) in RPBE. On average rev-vdW-DF2 put the 7 from the gas 0.56 eV (77%) too low, the 5 splittings on the surface 0.29 eV (31%) too low and the 3 recombinations 0.28 eV (22%) too high. In rev-vdW-DF2, 29 differences between them of over 0.2 eV (0.87 on average) were 58% off, and 86% had the right sign. So rev-vdW-DF2 missed our pass mark (0.2 eV and 25%, with differences under 50% off and 85% right in sign). RPBE met it. Trends between faces are barely tested. No measured case had a halogen, a precursor or a large ligand, or was on Mo or a silicide.", "In all 26 whole reactions that were checked against tabulated enthalpies (of metal halides, carbonyls and RuO₄), all four methods put the way from the gaseous precursor to the film too far uphill, by a mean 1.6 to 1.9 eV a molecule (47% to 57% of the mean size). Their spread doesn't show this error, and how it's shared among the steps is unknown.", "A random 162 steps were searched again on PET-MAD alone, about three times as hard and from another seed. In rev-vdW-DF2 its top was over 0.1 eV lower (about 14% of a typical barrier) in 24, and that much higher in 11. Only 10 of the lower ones were converged saddles that lead to the products, and those were at most 0.5 eV lower.", "As a test of the program alone, VASP made r²SCAN+rVV10 single points on the same structures for 1099 steps of smaller fragments without spin. Its barriers differed from our DFT code's by a mean 0.004 eV (0.6% of their mean size), and by at most 0.03."], "outcome": "On the lowest proposed path DFT couldn't converge this step's saddle, so the barrier is only an estimate, which may be too high or too low. The top is no stationary point: DFT relaxed it with its reacting coordinates held where PET-MAD's path was highest, and with springs on any other bond within the adsorbate that was about to part. ", "reaction_energy_eV": {"rev-vdW-DF2": 0.24, "r²SCAN+rVV10": 0.26, "optB88-vdW": 0.24, "RPBE": 0.27, "range": "0.03 eV, 12% of their mean size (0.02 eV without RPBE)", "signs": "agree"}, "in_rev-vdW-DF2": {"apart": {"MoO(C6H6)*": "Mo to 6 Mo; C to 1 Mo (×2); C to 2 Mo (×4); O to 2 Mo", "Mo(C6H6)*": "Mo to 6 Mo; C to 1 Mo (×2); C to 2 Mo (×4)", "O*": "O to 3 Mo"}, "at_the_top": {"bonds_to_the_slab_Å": {"Mo1–Mo(s)": [2.42, 2.44, 2.81, 2.9, 3.01, 3.3], "C2–Mo(s)": [2.19], "C4–Mo(s)": [2.45], "C6–Mo(s)": [2.21], "C8–Mo(s)": [2.44, 2.45], "C10–Mo(s)": [2.38, 2.6], "C12–Mo(s)": [2.4, 2.5], "O14–Mo(s)": [1.96, 1.97]}, "own_bonds_Å": {"Mo1–C2": 2.56, "C2–C4": 1.48, "C4–C6": 1.44, "C6–C8": 1.44, "C8–C10": 1.48, "C2–C12": 1.48, "C10–C12": 1.48}, "bader_charge_e": -2.17, "bader_charges_e": {"Mo1": 0.09, "C2": -0.26, "C4": -0.21, "C6": -0.17, "C8": -0.25, "C10": -0.23, "C12": -0.23, "O14": -1.05}, "work_function_eV": {"clean": 4.45, "with_it": 3.99}, "d_band_centre_of_the_bonded_atoms_when_clean_eV": -0.19, "largest_move_of_a_slab_atom_Å": 0.17, "wavenumbers_cm-1": "158i 104 113 131 155 179 212 257 266 303 365 431 494 530 531 540 584 679 743 774 800 815 851 858 890 939 992 1010 1075 1089 1211 1248 1282 1323 1334 1370 2630 2875 2971 3020 3037 3073", "structure_Å": "Mo1 0.00 0.00 0.71; C2 -0.29 2.38 1.60; H3 -0.42 1.50 2.29; C4 0.94 3.19 1.83; H5 1.82 2.62 2.18; C6 0.85 4.57 2.24; H7 1.70 5.02 2.76; C8 -0.35 5.32 2.02; H9 -0.44 6.25 2.60; C10 -1.59 4.62 1.64; H11 -2.52 4.95 2.12; C12 -1.52 3.17 1.36; H13 -2.45 2.62 1.54; O14 -2.46 -2.01 1.33; Mo(s) 0.98 -1.90 -1.41; Mo(s) -1.05 0.07 -1.46; Mo(s) -0.09 2.49 -0.57; Mo(s) 1.92 0.55 -0.69; Mo(s) -1.05 -2.64 0.11; Mo(s) -3.16 -0.69 0.06; Mo(s) 1.04 4.88 0.06; Mo(s) -1.09 6.66 0.11; Mo(s) -1.97 4.33 -0.69"}}, "notes": ["Another path has a saddle in rev-vdW-DF2, at +0.63 eV from this top."], "notes_on_the_results": {"doubts": ["MoO(C6H6)* has a ring that lies on the slab, and holds its Mo by only one carbon, so it's well on the way to splitting.", "Mo(C6H6)* has a ring that lies on the slab, and holds its Mo by only one carbon, so it's well on the way to splitting."]}, "run_times": ["a search for a fragment's poses with the learned potential PET-MAD (80 atoms): 883 s on 16 vCPUs (Intel Xeon).", "a search for a step's saddles with the learned potential PET-MAD (80 atoms): 578 s on 16 vCPUs (AMD EPYC).", "rev-vdW-DF2 search for a saddle and its ends in our DFT code, with the learned potential PET-MAD choosing the steps (80 atoms): 2,514 s on 16 vCPUs (AMD EPYC).", "rev-vdW-DF2 relaxation of a slab in our DFT code (66 atoms): 29 s on 16 vCPUs (AMD EPYC).", "rev-vdW-DF2 single point on a slab in our DFT code, with a search for lower electronic states, 3 runs (66 to 80 atoms): 16 to 1,035 s each on 16 vCPUs (AMD EPYC, Intel Xeon).", "r²SCAN+rVV10 single point on a slab in our DFT code, with a search for lower electronic states, 2 runs (66 to 80 atoms): 117 to 602 s each on 16 vCPUs (AMD EPYC, Intel Xeon).", "optB88-vdW single point on a slab in our DFT code, with a search for lower electronic states, 2 runs (66 to 80 atoms): 36 to 128 s each on 16 vCPUs (AMD EPYC, Intel Xeon).", "RPBE single point on a slab in our DFT code, with a search for lower electronic states, 2 runs (66 to 80 atoms): 34 to 124 s each on 16 vCPUs (AMD EPYC, Intel Xeon).", "searches for saddles and their ends with a learned potential, and not DFT (80 atoms): 24 s on one shared H100.", "rev-vdW-DF2 force constants of an adsorbate by finite differences in our DFT code, 3 runs (80 atoms): 514 to 677 s each on 16 vCPUs (AMD EPYC, Intel Xeon)."]}